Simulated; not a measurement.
{"formula": "ZrSn2F8", "space_group": "C2/m", "property": "relaxed structure and formation energy", "method": {"name": "r²SCAN+rVV10", "program": "dft", "known_error": "On layered crystals in our tests, it missed measured formation enthalpies by 0.08 eV per atom and volumes by 1.9% on average; but in 131 F-rich crystals, r²SCAN+rVV10, mostly without a U, made every volume smaller than the measured one, by 6% on average. Its competing phases and elements may have used any of our builds. Put on one zero, their energies agreed within 0.13 meV per atom in nine of ten, but about one magnetic run in fifty ended in another state."}, "notes": ["The values with spin–orbit coupling rest on a further run, with no atom moved. All the others leave it out.", "The hull is built from a list of measured and predicted phases of these elements, in the same method. Most of those were relaxed by a learned potential and then loosely by DFT, which in a few left the potential's cell as it was.", "In our tests the cohesive energies of 22 transition metals missed by 0.4 eV per atom on average, and a compound carries its elements' errors in proportion.", "A label such as F1 counts that element's sites, in the structure's order.", "Our list of phases has no other structure of this formula, so none was compared.", "The gap of a halide in r²SCAN+rVV10 is typically 25 to 35% too narrow, by our tests."], "caution": "Some of these results are doubtful; see the notes after them.", "structure": {"cell": {"a": 9.397, "b": 7.464, "c": 5.443, "beta": 105.57}, "sites": [["Zr", "2a", 0, 0, 0], ["Sn", "4i", 0.3627, 0, 0.6983], ["F", "4i", 0.1258, 0, 0.7521], ["F", "4i", 0.392, 0, 0.0919], ["F", "8j", 0.1265, 0.1933, 0.2102]], "relaxed_in": "r²SCAN+rVV10", "before_relaxation": {"source": "a calculated one from the Alexandria database", "space_group": "C2/m", "cell": {"a": 10.373, "b": 7.717, "c": 5.298, "beta": 108.11}, "sites": [["Zr", "2a", 0, 0, 0], ["Sn", "4i", 0.3515, 0, 0.7052], ["F", "4i", 0.1329, 0, 0.7865], ["F", "4i", 0.4136, 0, 0.1346], ["F", "8j", 0.1148, 0.1899, 0.2372]]}}, "values": {"formation_energy_eV_per_atom": -3.145, "energy_above_hull_meV_per_atom": 50, "cohesive_energy_eV_per_atom": 4.96, "band_gap_eV": 4.13, "gap_is_direct": false, "least_direct_gap_eV": 4.37, "density_g_per_cm3": 4.34, "volume_Å3_per_atom": 16.72, "magnetic_order": "none", "formation_energy_with_spin_orbit_eV_per_atom": -3.139, "band_gap_with_spin_orbit_eV": 4.1, "least_direct_gap_with_spin_orbit_eV": 4.33, "dimensions_of_bonding": 2, "is_polar": false, "nearest_neighbours_Å": {"Zr–F": 2.02, "Sn–F": 2.09}, "neighbours": {"Zr": "6 F at 2.02 Å [ZrF₆ octahedron]", "Sn": "5 F at 2.09 to 2.34 Å", "F1": "1 Zr at 2.02 Å and 1 Sn at 2.32 Å (Zr–F–Sn 147°)", "F2": "2 Sn at 2.09 and 2.28 Å (111° apart)", "F3": "1 Zr at 2.02 Å and 1 Sn at 2.34 Å (Zr–F–Sn 144°)"}, "shortest_distances_of_other_pairs_Å": {"Sn–Sn": 3.59}, "lowest_mixture_of_other_formulas": [{"formula": "ZrSnF6", "space_group": "P2/c", "share_of_atoms": 0.727, "formation_energy_eV_per_atom": -3.475}, {"formula": "SnF2", "space_group": "Pbcn", "share_of_atoms": 0.273, "formation_energy_eV_per_atom": -2.446, "structure_is_from": "our own calculations"}], "energy_above_that_mixture_meV_per_atom": 50}, "notes_on_the_results": {"notes": ["DFT reaches this structure both by itself and after a learned potential has taken the relaxation's first steps. No distortion of lower symmetry was looked for, except any that an order of spins or orbitals brings, so the crystal may be unstable against one.", "In a separate calculation of its elastic constants at 0 K, a strain lowered the structure's energy, so it came out mechanically unstable. These values are for it undistorted.", "Through its 6 F, Zr shares corners with 6 Sn. Through its 5 F, Sn shares an edge with 1 Sn, and corners with 3 Zr.", "The strongest bonds, judged by their lengths, form layers, and the shortest contact between those is F–F at 3.11 Å.", "The formation energy is relative to ω-Zr (lower in r²SCAN+rVV10 than its usual form), grey Sn and F₂ molecules.", "The SnF₂ in the mixture lies 5 meV per atom below a measured form, which is in space group C2/c (COD 1523455).", "No moments survive from a start with parallel spins.", "The band gap is indirect, from Γ to the zone-boundary point k = (0.5, 0.5, −0.5). The least direct gap lies at Γ. Here k is in the reciprocal axes of the conventional cell."]}, "run_times": {"relaxation_and_ground_state": ["The learned potential PET-MAD, first guess at the structure, which DFT may not use (11 atoms): 12 s on 4 vCPUs (AMD EPYC).", "r²SCAN+rVV10 single point, 3 runs (11 atoms): from 5 s (30 k-points) to 16 s (48 k-points, spin-polarised) on 4 vCPUs (AMD EPYC), summing to 36 s.", "r²SCAN+rVV10 relaxation, 2 runs (11 atoms): 9 s (48 k-points, 9 steps) and 11 s (216 k-points, 2 steps) on 16 vCPUs (AMD EPYC).", "r²SCAN+rVV10 relaxation, 2 runs (11 atoms, 30 k-points): 8 s (2 steps) and 14 s (8 steps) on 4 vCPUs (AMD EPYC).", "r²SCAN+rVV10 single point with band energies (11 atoms, 48 k-points, bands at 114 k-points): 7 s on 16 vCPUs (AMD EPYC).", "r²SCAN+rVV10 single point with band energies (11 atoms, 48 k-points, bands at 27 k-points): 9 s on 4 vCPUs (AMD EPYC).", "r²SCAN+rVV10+SOC single point with band energies (11 atoms, 30 k-points, bands at 12 k-points): 9 s on 16 vCPUs (AMD EPYC).", "Together these used 15 vCPU-minutes."]}}